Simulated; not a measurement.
{"series": "A free film of a compound in the phase tetragonal (P4₂/nmc) with (101) faces, 6 layers of cations thick, at its crystal's own lattice, bare, doped with 1 × (1 Ba for the host's cation and 1 O vacancy) in the cell", "what_changes": "the compound", "about": "These values are gathered from the members' own records, and the series may have further members that aren't given here. A pair of members is compared in the methods that have both. The methods disagree on it if two put it in opposite orders, each by more than any stated margin, and it's otherwise too close to tell if one is within that margin. Signs are counted likewise. A percentage is null where the mean size is within the margin. Agreement between methods doesn't show that they're right.", "quantities": [{"quantity": "the segregation energy from the second to the top layer, in eV for each atom of the first-named dopant", "methods_and_checks": ["Single points, in VASP unless another code is named, on r²SCAN+rVV10 structures that the learned potential PET-MAD searched, at 0 K with static nuclei. One-shot HSE06 is HSE06's energy and levels on r²SCAN+rVV10's orbitals, without self-consistency. Each member is in the lowest form that was found to keep its phase and its dopants' depth, and their sites in those needn't be alike. r²SCAN+rVV10's segregation energies, against 4 estimated from annealed surfaces (Y in ZrO2 and Al2O3, Ca in MgO and Mg in Al2O3): 143% off on average (our mark is 50%), and 3 are too large in size; 4 of 4 have the right sign. This missed our marks. Their trends across dopants, and the solution energies, are unchecked. A search with twice the effort, from another seed, found a lower form, by over 0.05 eV a cell, in 3 of 35 of the dopants' depths that keep their phase. The largest gain was 1.05 eV a cell, or 70% of their mean solution energy."], "members": [{"member": "HfO2", "note": "The film leaves its phase with the dopants in the middle, so no value here counts from that. The undoped film may have such a lower form too, whether or not its own record has found one, so this doesn't show that the dopants cause it.", "r²SCAN+rVV10": -2.152, "r²SCAN": -2.098, "PBEsol": -1.916, "LDA": -2.034, "one-shot HSE06": -2.027}, {"member": "ZrO2", "note": "The film leaves its phase with the dopants in the middle, so no value here counts from that. The undoped film may have such a lower form too, whether or not its own record has found one, so this doesn't show that the dopants cause it.", "r²SCAN+rVV10": -2.019, "r²SCAN": -1.971, "PBEsol": -1.826, "LDA": -1.975, "one-shot HSE06": -1.938}, {"member": "Hf0.5Zr0.5O2", "note": "The film leaves its phase with the dopants in the middle, so no value here counts from that. The undoped film may have such a lower form too, whether or not its own record has found one, so this doesn't show that the dopants cause it.", "r²SCAN+rVV10": -1.963, "r²SCAN": -1.857, "PBEsol": -1.781, "LDA": -1.975, "one-shot HSE06": -1.839}], "agreement": {"margin": 0.03, "all methods": {"on_each_member's_sign": {"agree": 3, "disagree": 0}, "on_each_pair's_order": {"agree": 2, "disagree": 0, "too_close_to_tell": 1}}, "r²SCAN against r²SCAN+rVV10": {"on_each_member's_sign": {"agree": 3, "disagree": 0}, "on_each_pair's_order": {"agree": 3, "disagree": 0}, "mean_difference": 0.0693, "mean_absolute_difference_as_percent_of_the_mean_size": 3.4, "mean_absolute_difference_in_changes_between_members_as_percent_of_their_mean_size": 30.7}, "PBEsol against r²SCAN+rVV10": {"on_each_member's_sign": {"agree": 3, "disagree": 0}, "on_each_pair's_order": {"agree": 3, "disagree": 0}, "mean_difference": 0.204, "mean_absolute_difference_as_percent_of_the_mean_size": 10.0, "mean_absolute_difference_in_changes_between_members_as_percent_of_their_mean_size": 28.6}, "LDA against r²SCAN+rVV10": {"on_each_member's_sign": {"agree": 3, "disagree": 0}, "on_each_pair's_order": {"agree": 2, "disagree": 0, "too_close_to_tell": 1}, "mean_difference": 0.05, "mean_absolute_difference_as_percent_of_the_mean_size": 2.8, "mean_absolute_difference_in_changes_between_members_as_percent_of_their_mean_size": 68.8}, "one-shot HSE06 against r²SCAN+rVV10": {"on_each_member's_sign": {"agree": 3, "disagree": 0}, "on_each_pair's_order": {"agree": 3, "disagree": 0}, "mean_difference": 0.11, "mean_absolute_difference_as_percent_of_the_mean_size": 5.4, "mean_absolute_difference_in_changes_between_members_as_percent_of_their_mean_size": 23.3}}}, {"quantity": "the solution energy in the top layer, against the dopants' and the host's own compounds, in eV for each atom of the first-named dopant", "methods_and_checks": ["Single points, in VASP unless another code is named, on r²SCAN+rVV10 structures that the learned potential PET-MAD searched, at 0 K with static nuclei. One-shot HSE06 is HSE06's energy and levels on r²SCAN+rVV10's orbitals, without self-consistency. Each member is in the lowest form that was found to keep its phase and its dopants' depth, and their sites in those needn't be alike. r²SCAN+rVV10's segregation energies, against 4 estimated from annealed surfaces (Y in ZrO2 and Al2O3, Ca in MgO and Mg in Al2O3): 143% off on average (our mark is 50%), and 3 are too large in size; 4 of 4 have the right sign. This missed our marks. Their trends across dopants, and the solution energies, are unchecked. A search with twice the effort, from another seed, found a lower form, by over 0.05 eV a cell, in 3 of 35 of the dopants' depths that keep their phase. The largest gain was 1.05 eV a cell, or 70% of their mean solution energy."], "members": [{"member": "HfO2", "note": "The film leaves its phase with the dopants in the middle, so no value here counts from that. The undoped film may have such a lower form too, whether or not its own record has found one, so this doesn't show that the dopants cause it.", "r²SCAN+rVV10": -2.018, "r²SCAN": -2.047, "PBEsol": -1.997, "LDA": -2.121, "one-shot HSE06": -2.137}, {"member": "ZrO2", "note": "The film leaves its phase with the dopants in the middle, so no value here counts from that. The undoped film may have such a lower form too, whether or not its own record has found one, so this doesn't show that the dopants cause it.", "r²SCAN+rVV10": -1.755, "r²SCAN": -1.78, "PBEsol": -1.838, "LDA": -1.939, "one-shot HSE06": -1.942}, {"member": "Hf0.5Zr0.5O2", "note": "The film leaves its phase with the dopants in the middle, so no value here counts from that. The undoped film may have such a lower form too, whether or not its own record has found one, so this doesn't show that the dopants cause it.", "r²SCAN+rVV10": -1.888, "r²SCAN": -1.914, "PBEsol": -1.923, "LDA": -2.045, "one-shot HSE06": -2.051}], "agreement": {"margin": 0.03, "all methods": {"on_each_member's_sign": {"agree": 3, "disagree": 0}, "on_each_pair's_order": {"agree": 3, "disagree": 0}}, "r²SCAN against r²SCAN+rVV10": {"on_each_member's_sign": {"agree": 3, "disagree": 0}, "on_each_pair's_order": {"agree": 3, "disagree": 0}, "mean_difference": -0.0267, "mean_absolute_difference_as_percent_of_the_mean_size": 1.4, "mean_absolute_difference_in_changes_between_members_as_percent_of_their_mean_size": 1.5}, "PBEsol against r²SCAN+rVV10": {"on_each_member's_sign": {"agree": 3, "disagree": 0}, "on_each_pair's_order": {"agree": 3, "disagree": 0}, "mean_difference": -0.0323, "mean_absolute_difference_as_percent_of_the_mean_size": 2.5, "mean_absolute_difference_in_changes_between_members_as_percent_of_their_mean_size": 39.5}, "LDA against r²SCAN+rVV10": {"on_each_member's_sign": {"agree": 3, "disagree": 0}, "on_each_pair's_order": {"agree": 3, "disagree": 0}, "mean_difference": -0.148, "mean_absolute_difference_as_percent_of_the_mean_size": 7.8, "mean_absolute_difference_in_changes_between_members_as_percent_of_their_mean_size": 30.8}, "one-shot HSE06 against r²SCAN+rVV10": {"on_each_member's_sign": {"agree": 3, "disagree": 0}, "on_each_pair's_order": {"agree": 3, "disagree": 0}, "mean_difference": -0.156, "mean_absolute_difference_as_percent_of_the_mean_size": 8.3, "mean_absolute_difference_in_changes_between_members_as_percent_of_their_mean_size": 25.9}}}, {"quantity": "the change in the top's vacuum level over the bottom's, with the dopants in the top layer, in eV", "methods_and_checks": ["Single points, in VASP unless another code is named, on r²SCAN+rVV10 structures that the learned potential PET-MAD searched, at 0 K with static nuclei. One-shot HSE06 is HSE06's energy and levels on r²SCAN+rVV10's orbitals, without self-consistency. Each member is in the lowest form that was found to keep its phase and its dopants' depth, and their sites in those needn't be alike. It hasn't been checked against measurements. A search with twice the effort, from another seed, found a lower form, by over 0.05 eV a cell, in 3 of 35 of the dopants' depths that keep their phase. The largest gain was 1.05 eV a cell, or 70% of their mean solution energy. A doped film often has several nearly tied forms, and which is lowest can change the vacuum's step by 1 eV, or as much as its whole size."], "members": [{"member": "HfO2", "note": "The film leaves its phase with the dopants in the middle, so no value here counts from that. The undoped film may have such a lower form too, whether or not its own record has found one, so this doesn't show that the dopants cause it.", "r²SCAN+rVV10": -1.28, "r²SCAN": -1.28, "PBEsol": -1.25, "LDA": -1.27}, {"member": "ZrO2", "note": "The film leaves its phase with the dopants in the middle, so no value here counts from that. The undoped film may have such a lower form too, whether or not its own record has found one, so this doesn't show that the dopants cause it.", "r²SCAN+rVV10": -1.24, "r²SCAN": -1.24, "PBEsol": -1.21, "LDA": -1.22}, {"member": "Hf0.5Zr0.5O2", "note": "The film leaves its phase with the dopants in the middle, so no value here counts from that. The undoped film may have such a lower form too, whether or not its own record has found one, so this doesn't show that the dopants cause it.", "r²SCAN+rVV10": -1.23, "r²SCAN": -1.23, "PBEsol": -1.2, "LDA": -1.22}], "agreement": {"margin": 0.05, "all methods": {"on_each_member's_sign": {"agree": 3, "disagree": 0}, "on_each_pair's_order": {"agree": 0, "disagree": 0, "too_close_to_tell": 3}}, "r²SCAN against r²SCAN+rVV10": {"on_each_member's_sign": {"agree": 3, "disagree": 0}, "on_each_pair's_order": {"agree": 0, "disagree": 0, "too_close_to_tell": 3}, "mean_difference": 0.0, "mean_absolute_difference_as_percent_of_the_mean_size": 0.0, "mean_absolute_difference_in_changes_between_members_as_percent_of_their_mean_size": null}, "PBEsol against r²SCAN+rVV10": {"on_each_member's_sign": {"agree": 3, "disagree": 0}, "on_each_pair's_order": {"agree": 0, "disagree": 0, "too_close_to_tell": 3}, "mean_difference": 0.03, "mean_absolute_difference_as_percent_of_the_mean_size": 2.4, "mean_absolute_difference_in_changes_between_members_as_percent_of_their_mean_size": null}, "LDA against r²SCAN+rVV10": {"on_each_member's_sign": {"agree": 3, "disagree": 0}, "on_each_pair's_order": {"agree": 0, "disagree": 0, "too_close_to_tell": 3}, "mean_difference": 0.0133, "mean_absolute_difference_as_percent_of_the_mean_size": 1.1, "mean_absolute_difference_in_changes_between_members_as_percent_of_their_mean_size": null}}}]}